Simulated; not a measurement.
{"formula": "GeS2", "space_group": "I-42d", "property": "point defect", "of": {"defect": "S vacancy"}, "method": {"name": "r²SCAN supercell at one k-point, searched from several starting structures in PBEsol, corrected for its size, and set against HSE06's band edges", "program": "VASP 6.6.1, with our DFT code for the band edges and the permittivity, and pydefect 0.10.1 for the correction", "known_error": "Seven anion vacancies' levels were 0.6 eV from measured ones on average; formation energies were 0.5 eV off for Schottky and Frenkel pairs, nearly all in halides, and a like calculation of neutral oxygen vacancies was 0.8 eV off."}, "notes": ["Charges from +2 to −2 were calculated, in a supercell of 48 atoms whose images lie 11.4 Å apart. There, at one mean-value k-point, away from Γ, VASP relaxed 14 defect structures with PBEsol, and then, with r²SCAN, the best at each charge that the defect held. A relaxation stops, often at its first step in the second functional, once it is predicted to gain under 4 meV more in the first or 8 meV in the second, and that gain is counted. One that runs out of steps may have up to 50 meV left. The size correction (after Kumagai and Oba) uses a static permittivity of 7.5 to 9.0 by axis.", "The remaining notes are on the crystal's structure and ground state.", "The measured crystal that matches it was made under high pressure, and may be only metastable at normal pressure.", "A real form can lie above another if it is made at high pressure or temperature. DFT can also misrank two forms, as r²SCAN puts rutile above anatase, and hcp Co above bcc.", "The gap in r²SCAN is typically 20 to 30% too narrow, by our tests."], "caution": "Some of these results are doubtful; see the notes after them.", "values": {"host_band_gap_eV": 3.7, "stable_charges": [2, 0, -1, -2], "transition_levels": [{"charges": "+2/0", "above_valence_band_eV": 0.85, "below_conduction_band_eV": 2.85}, {"charges": "0/-1", "above_valence_band_eV": 2.28, "below_conduction_band_eV": 1.42}, {"charges": "-1/-2", "above_valence_band_eV": 2.6, "below_conduction_band_eV": 1.1}], "formation_energy_with_fermi_level_at_valence_band_top_eV": {"+2": -0.72, "+1": 0.71, "0": 0.98, "-1": 3.27, "-2": 5.86}, "formation_energy_with_fermi_level_in_mid_gap_eV": 0.98, "growth_for_these_energies": {"favours_the_defect": "most", "chemical_potentials_from_elements_at_0_K_eV": {"S": -0.59}, "in_equilibrium_with": ["elemental Ge"]}, "opposite_growth": {"chemical_potentials_from_elements_at_0_K_eV": {"S": 0.0}, "in_equilibrium_with": ["elemental S"], "adds_to_formation_energy_eV": 0.59}, "unpaired_electrons": {"+2": 0, "0": 0, "-1": 1, "-2": 0}, "capture_of_a_carrier": {"charge_before": -1, "captures": "hole", "zero_phonon_line_eV": 2.28, "relaxation_energy_eV": 0.59, "mean_phonon_energy_meV": 27, "huang_rhys_factor": 22.3, "classical_barrier_to_nonradiative_capture_eV": 1.2, "emission_peak_if_radiative_eV": 1.69, "emission_width_at_300_K_eV": 0.43}}, "structure": {"cell": {"a": 5.676, "c": 9.018}, "sites": [["Ge", "4a", 0, 0, 0], ["S", "8d", 0.2283, 0.25, 0.125]], "relaxed_in": "r²SCAN", "starting_structure": "a measured one from the Crystallography Open Database"}, "ground_state": {"method": "r²SCAN", "program": "our DFT code", "energy_above_hull_meV_per_atom": 7, "magnetic_order": "none"}, "notes_on_the_results": {"notes": ["Aligned by the mean electrostatic potential, HSE06's valence-band top lies 0.39 eV below r²SCAN's, and its conduction-band bottom 0.32 eV above r²SCAN's, whose gap is 2.99 eV with the supercell's settings. Unless it is said below, a deep level stays put while those edges move, so its depth changes by that edge's shift.", "The level (+2/0) takes more than one electron at once (negative U), and there the charge +1 lies 0.57 eV higher.", "At a charge of +2, one Ge atom nearby moves 1.3 Å away from the site, and then has 4 S at 2.19 to 2.53 Å, while one other Ge atom moves 1.3 Å away from the site. At a charge of 0, its 2 nearest Ge (at first 2.23 Å away) move about 0.3 Å inwards. At a charge of −1, with one unpaired electron and 69% of the atoms' spin on two Ge and two S, its 2 nearest Ge (at first 2.23 Å away) move about 0.35 Å inwards. At a charge of −2, its 2 nearest Ge (at first 2.23 Å away) move about 0.35 Å inwards.", "At a charge of −1 the defect can capture a hole from the valence-band top, which frees 2.28 eV. The atoms then move, by 5.9 amu^½ Å in mass-weighted distance, and give 0.59 eV to phonons, so the emission peaks at 1.69 eV. Of that relaxation, 0.11 eV is the correction for the cell's size, mostly for the ions' polarisation beyond it. The motion and its forces are only those within the cell. By the forces that set off that motion, the phonons' mean energy is 27 meV, and so the Huang–Rhys factor is 22. That makes the band 0.30 eV wide at half its height in the cold, and 0.43 eV at 300 K. The two states' parabolas cross 1.2 eV up, which is the classical barrier to capture without light. Any error in HSE06's gap passes into these energies. Stiff modes rule the phonons' mean energy, so the Huang–Rhys factor is a lower bound. In our tests in GaN, this method's emission peaks were 0.15 to 0.9 eV too low.", "With the Fermi level less than 0.36 eV above the valence-band top, or less than 0.77 eV below the conduction-band bottom, its energy is below zero, so it would form until it had pushed the Fermi level back.", "Only the nearest neighbours are listed, so longer bonds may be left out. HSE06 often makes so wide a gap too narrow, by a few tenths of an eV or, in the widest, by over 2 eV, so levels may lie further from one edge or both than is given, and one just inside the true gap may be missed. The edges' error also passes into the formation energies of charged states, and of those with a shallow or localised carrier.", "The remaining notes are on the crystal's structure and ground state.", "Its volume ends 6% larger than in the measured structure from which it began, which is beyond the usual error.", "The crystal lies 7 meV per atom above another structure of this formula, a measured one (COD 2106673) in space group P2_1/c, whose strongest bonds, judged by their lengths, form layers."]}, "run_times": {"this_property": ["Our DFT code, r²SCAN single point (6 atoms, 75 k-points): 5 s on 4 vCPUs (AMD EPYC).", "Our DFT code, HSE06 single point with band energies (6 atoms, 75 k-points, bands at 7 k-points): 40 s on 16 vCPUs (AMD EPYC).", "Our DFT code, r²SCAN single point with band energies (6 atoms, 5×5×5 k-mesh, bands at 4 k-points): 6 s on 4 vCPUs (AMD EPYC).", "Our DFT code, r²SCAN DFPT Γ-point phonons, permittivity and Born charges with their ground state (6 atoms, 75 k-points, further k-points of its own for the field's response): 14 s on 16 vCPUs (AMD EPYC).", "pydefect, finite-size charge corrections, 15 runs: 2 to 3 s each on 4 vCPUs (AMD EPYC), summing to 32 s.", "Its runs, timed or not, include those on the perfect crystal, and any on an element, but not those behind its hull of competing phases."]}}